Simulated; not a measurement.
{"formula": "Ti4SiN3", "space_group": "P6_3/mmc", "property": "plasma frequency and Fermi velocity", "method": {"name": "r²SCAN", "program": "The DFT code and BoltzTraP2 26.3.1", "known_error": "In our tests on 28 metals, its plasma frequencies missed the measured ones by 13% in the median and were mostly too high, most of all in the magnets Fe and FeSn, at 1.7 and 2.6 times the measured."}, "notes": ["BoltzTraP2 interpolated the bands from 704 irreducible k-points. The sums over the Fermi surface are at 300 K, without spin–orbit coupling. The plasma frequency is Drude's, unscreened. All electrons are taken to have one mean free path λ, which isn't calculated. Correlations that make electrons heavier are left out."], "values": {"plasma_frequency_eV": 4.37, "rms_fermi_velocity_1e5_m_per_s": 4.29, "resistivity_times_mean_free_path_1e-16_ohm_m2": 11.7, "lowest_plasma_frequency_eV": 4.33, "highest_plasma_frequency_eV": 4.46, "resistivity_times_mean_free_path_along_best_axis_1e-16_ohm_m2": 11.3, "resistivity_times_mean_free_path_along_worst_axis_1e-16_ohm_m2": 12.6}, "structure": {"cell": {"a": 2.99, "c": 22.506}, "sites": [["Ti", "4e", 0, 0, 0.1604], ["Ti", "4f", "1/3", "2/3", 0.0552], ["Si", "2c", "1/3", "2/3", 0.25], ["N", "2a", 0, 0, 0], ["N", "4f", "1/3", "2/3", 0.6088]], "relaxed_in": "r²SCAN", "starting_structure": "a calculated one from the Open Quantum Materials Database"}, "ground_state": {"method": "r²SCAN", "program": "dft", "energy_above_hull_meV_per_atom": 32, "magnetic_order": "none"}, "notes_on_the_results": {"notes": ["The plasma frequency is 4.33 eV in the ab plane and 4.46 along c, with a root mean square of 4.37.", "The resistivity times λ is 11.3 × 10⁻¹⁶ Ω m² in the ab plane and 12.6 along c, with a harmonic mean of 11.7."]}, "run_times": {"this_property": ["r²SCAN single point with band energies, 7 runs (16 atoms, 338 k-points): from 10 s (bands at 60 k-points) to 20 s (bands at 320 k-points) on 16 vCPUs (AMD EPYC), summing to 99 s.", "BoltzTraP2, band interpolation and Boltzmann transport, 4 runs (16 atoms, 11 bands): from 5 s (60 irreducible k-points) to 9 s (704 irreducible k-points) on 4 vCPUs (AMD EPYC), summing to 25 s.", "Together these used 28 vCPU-minutes."]}}